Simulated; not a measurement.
{"material": "amorphous SiO₂/largely crystalline HfO₂ with an oxide layer of 75% Mo and 25% P", "family": "dipole layers between amorphous silica and largely crystalline hafnia", "design": {"dopant": "Mo", "codopant": "P", "share": 25}, "added_cations_1e14_per_cm2": {"Mo": 5.44, "P": 1.81}, "method": "Learned potentials made this structure. NEP89 quenched the two films, and PET-MAD relaxed them, and then, with every mass set to 25 u, melted the middle of the stack at 5000 K, held it at 3200 K for 4.5 ps, cooled it to 1400 K in 9 ps and then to 100 K, and relaxed it. r²SCAN at 500 eV (PAW, Γ point, dipole correction) then relaxed it for up to 12 steps, towards 0.12 eV/Å. Atoms tagged 0 stayed where the potentials put them, and those tagged 2 moved as one body. The undoped stacks' and crystalline oxides' values were calculated beforehand in the DFT code, with the same PAW files. A threshold shift is the vacuum step of a blank, which is the same stack with a layer of HfO₂, less this stack's. In trials with P alone, no chain of bonds joined the silica to the hafnia in 3 of 16 cells. The shift of such a cell is that of two separate faces with the oxide between them, and not of a bonded gate stack.", "check_against_measurements": "This method missed its check: for six elements, differences between mean shifts were 0.32 V off, where 0.25 was allowed and predicting no change gives 0.44. That supports a large change's direction, and not its size. The other quantities are unchecked. No measured shift was compared for Mo. No measured shift was compared for P.", "limits": "There is no silicon channel, gate metal or fixed charge, and the layer was put at the interface by hand. The potentials have no explicit long-range electrostatics. PET-MAD's energies favour large dipoles more than r²SCAN's do, so it probably exaggerates differences between layers. The slab's free faces can set its gap. The melt's height is fixed by an assumed volume for each oxide, which the added thickness mostly repeats.", "note": "This is one small glass. Its step scatters from glass to glass by 0.6 to 1.2 V, depending on the layer, so only the mean of many is a prediction. A state's shares are as the DFT code divides it among the atoms, and another division would give other shares.", "zero_of_the_shifts": "The blank only adds HfO₂ to HfO₂, which should shift nothing, yet its vacuum step lies 0.26 ± 0.05 V from that of the stack with no layer, for an unknown cause. So the zero of these shifts is unsure by about that much, and those from the blank were mostly more negative than the measured ones. This layer's mean shift is negative from the blank and positive from the stack with no layer, so the calculation doesn't show which way it moves a threshold.", "r2SCAN": {"vacuum_step_hafnia_less_silica_eV": -1.643, "slab_gap_eV": 2.086, "highest_filled_state_shares": {"O": 0.96, "Si": 0.0, "Hf": 0.04, "Mo": 0.0, "P": 0.0}, "lowest_empty_state_shares": {"O": 0.38, "Si": 0.0, "Hf": 0.04, "Mo": 0.58, "P": 0.0}, "threshold_shift_V": -0.28, "largest_force_left_eV_per_angstrom": 0.402, "dopants": {"Mo": {"effective_coordination_number": 3.9, "oxygen_bond_angstrom": 1.789, "share_of_its_oxygens_on_Si": 0.04, "share_of_its_oxygens_on_Hf": 0.42}, "P": {"effective_coordination_number": 3.95, "oxygen_bond_angstrom": 1.535, "share_of_its_oxygens_on_Si": 0.0, "share_of_its_oxygens_on_Hf": 0.62}}, "Si_O_Si_bridges": 47, "oxygens_on_one_Si": 2, "O_O_bonds": 0}, "structure_from_the_learned_potentials": {"cell_angstrom": [10.5, 10.5, 31.0], "elements": "O O O O O Si O Si O O O O Si O Si O Si O Si O O O O Si O Si Si Si O Si O O O Si O Si Si O Si Si O O Si O O Si O Si O O O O O O O Si Si O O O O Si O O O O O O Si O O Si O O O O Hf O Hf Hf Hf Hf O O O O O O O Hf O O O O O O Hf O Hf Hf O O O O O O Hf O O O O Hf O Hf O O O Hf O Hf O O O O Hf O O O O O Hf Hf Hf O O Hf Hf O O Hf O Hf Hf Hf Mo O Mo O O P O Mo O Mo O O O O Mo O O O P O O O O O O Mo O O O O O", "tags": "1110100010101001100111111110100100011111110100100011001110100000010000101121112222212122212111212212111121221121212122222211221222121111121121121111111111111111111111111111111", "positions_angstrom": [[4.255, 1.707, 10.484], [2.63, 7.755, 10.069], [5.8, 5.724, 11.577], [7.817, 4.798, 8.114], [10.457, 4.097, 12.267], [1.522, 1.25, 6.363], [5.402, 3.393, 7.857], [4.64, 0.647, 6.494], [6.063, 10.345, 12.824], [2.52, 8.545, 5.543], [4.072, 4.635, 9.902], [1.077, 5.396, 6.844], [4.534, 0.387, 9.582], [9.558, 6.74, 8.075], [8.636, 4.002, 6.958], [9.574, 0.875, 9.38], [3.037, 7.712, 11.653], [3.071, 0.876, 6.249], [10.462, 2.067, 8.717], [4.192, 8.749, 12.124], [1.826, 8.306, 12.538], [7.558, 6.714, 9.855], [3.736, 0.882, 12.922], [9.706, 5.388, 11.658], [2.063, 2.528, 11.99], [0.252, 8.284, 12.218], [4.528, 9.981, 13.17], [1.106, 8.886, 6.26], [8.251, 5.773, 12.269], [4.436, 5.568, 5.862], [0.708, 10.421, 5.8], [10.147, 1.455, 11.882], [4.964, 9.688, 5.861], [10.241, 6.297, 6.656], [1.336, 2.779, 5.758], [6.681, 9.694, 11.492], [4.376, 5.001, 11.457], [8.017, 0.016, 11.227], [3.625, 2.16, 11.926], [9.538, 0.309, 10.907], [3.327, 6.143, 11.971], [9.527, 5.025, 10.092], [2.011, 4.146, 6.39], [10.339, 9.403, 11.135], [1.316, 8.785, 7.887], [4.153, 4.334, 8.342], [0.598, 2.913, 9.93], [5.995, 3.208, 6.333], [0.04, 7.7, 5.878], [4.352, 5.691, 7.483], [0.025, 6.774, 11.715], [5.13, 4.858, 14.826], [7.597, 3.036, 6.227], [9.241, 5.176, 5.988], [3.068, 10.186, 9.47], [0.555, 2.76, 11.541], [7.124, 6.597, 11.421], [9.753, 3.099, 7.699], [6.991, 8.14, 11.842], [5.626, 4.54, 5.468], [3.855, 8.33, 7.782], [4.02, 8.399, 6.152], [4.667, 7.1, 5.416], [5.421, 1.825, 5.729], [1.115, 1.322, 7.908], [5.69, 9.945, 10.222], [2.792, 3.655, 7.743], [5.012, 0.698, 8.079], [2.661, 8.774, 8.804], [3.067, 4.83, 5.348], [4.343, 3.593, 12.268], [8.626, 5.834, 9.044], [7.965, 7.967, 15.562], [3.969, 2.857, 20.233], [2.098, 2.141, 25.651], [4.405, 9.467, 14.675], [3.795, 9.509, 21.558], [3.855, 5.669, 20.04], [7.348, 8.539, 25.224], [2.096, 5.953, 24.128], [0.347, 8.54, 25.226], [0.348, 3.289, 25.226], [7.348, 7.066, 23.836], [0.317, 8.155, 19.968], [0.347, 9.791, 23.641], [2.074, 8.386, 21.733], [0.348, 1.818, 23.836], [5.599, 7.394, 25.65], [0.348, 4.54, 23.643], [5.515, 7.029, 20.428], [9.095, 9.833, 25.597], [5.594, 5.686, 22.016], [2.089, 5.682, 21.946], [9.014, 5.632, 21.979], [9.096, 2.141, 25.65], [5.919, 3.198, 21.811], [3.848, 8.539, 25.227], [7.346, 1.816, 23.836], [4.929, 10.103, 16.432], [5.597, 5.952, 24.128], [7.247, 8.08, 20.082], [2.086, 3.2, 21.778], [5.56, 8.412, 21.888], [0.323, 2.856, 20.106], [2.097, 7.392, 25.652], [6.803, 3.152, 19.495], [5.596, 0.703, 24.125], [9.097, 7.392, 25.651], [5.592, 0.448, 21.982], [3.89, 8.136, 19.998], [3.845, 4.539, 23.645], [0.351, 9.54, 21.508], [7.347, 9.79, 23.64], [2.076, 6.983, 20.203], [3.845, 9.789, 23.642], [3.79, 0.369, 20.132], [2.095, 9.834, 25.6], [2.097, 0.704, 24.126], [0.348, 7.067, 23.837], [9.097, 0.704, 24.125], [5.597, 2.143, 25.65], [5.597, 4.584, 25.602], [10.173, 6.146, 15.392], [8.722, 3.187, 21.419], [7.347, 3.288, 25.226], [3.848, 1.817, 23.837], [5.057, 1.188, 18.12], [3.847, 7.065, 23.84], [7.345, 4.54, 23.643], [2.094, 4.584, 25.603], [5.513, 1.53, 20.229], [9.098, 5.953, 24.127], [7.349, 9.556, 21.53], [0.407, 0.367, 19.951], [9.148, 0.455, 21.937], [2.128, 1.728, 20.313], [3.794, 4.36, 21.536], [9.097, 4.582, 25.599], [2.05, 0.441, 21.991], [9.265, 1.524, 20.072], [5.598, 9.834, 25.599], [0.364, 4.331, 21.5], [9.167, 7.009, 20.241], [3.847, 3.288, 25.227], [7.884, 8.416, 17.201], [6.722, 0.418, 15.85], [8.201, 1.231, 16.533], [4.173, 6.91, 16.694], [2.076, 7.675, 15.632], [3.849, 1.993, 17.468], [6.121, 8.715, 17.484], [0.216, 7.728, 15.292], [2.549, 1.944, 18.235], [7.3, 4.32, 21.529], [7.268, 5.521, 20.182], [9.389, 1.223, 15.354], [2.076, 7.067, 18.092], [8.842, 4.665, 18.093], [7.312, 4.005, 17.904], [10.242, 8.599, 16.67], [7.282, 2.962, 16.4], [6.19, 5.323, 17.524], [2.878, 7.722, 17.0], [4.424, 3.431, 17.365], [0.336, 5.685, 20.066], [8.664, 7.178, 18.212], [3.768, 1.306, 16.11], [8.856, 1.974, 18.132], [8.504, 10.103, 17.56], [4.288, 5.024, 16.264], [3.295, 9.146, 17.279], [10.111, 8.537, 13.701], [7.351, 0.515, 20.075], [2.674, 4.796, 15.846], [9.09, 8.414, 21.75]]}, "structure_after_r2SCAN": {"cell_angstrom": [10.5, 10.5, 31.0], "elements": "O O O O O Si O Si O O O O Si O Si O Si O Si O O O O Si O Si Si Si O Si O O O Si O Si Si O Si Si O O Si O O Si O Si O O O O O O O Si Si O O O O Si O O O O O O Si O O Si O O O O Hf O Hf Hf Hf Hf O O O O O O O Hf O O O O O O Hf O Hf Hf O O O O O O Hf O O O O Hf O Hf O O O Hf O Hf O O O O Hf O O O O O Hf Hf Hf O O Hf Hf O O Hf O Hf Hf Hf Mo O Mo O O P O Mo O Mo O O O O Mo O O O P O O O O O O Mo O O O O O", "tags": "1110100010101001100111111110100100011111110100100011001110100000010000101121112222212122212111212212111121221121212122222211221222121111121121121111111111111111111111111111111", "positions_angstrom": [[4.14, 1.84, 10.382], [2.603, 7.804, 10.103], [5.721, 5.862, 11.537], [7.817, 4.798, 8.114], [10.344, 4.06, 12.28], [1.522, 1.25, 6.363], [5.402, 3.393, 7.857], [4.64, 0.647, 6.494], [6.001, 10.238, 13.033], [2.52, 8.545, 5.543], [4.032, 4.704, 9.889], [1.077, 5.396, 6.844], [4.481, 0.464, 9.582], [9.558, 6.74, 8.075], [8.636, 4.002, 6.958], [9.508, 0.918, 9.387], [2.926, 7.772, 11.707], [3.071, 0.876, 6.249], [10.462, 2.067, 8.717], [4.056, 8.796, 12.259], [1.659, 8.368, 12.529], [7.563, 6.738, 9.838], [3.786, 1.004, 12.825], [9.629, 5.365, 11.66], [2.039, 2.637, 12.021], [0.105, 8.275, 12.146], [4.403, 10.063, 13.249], [1.106, 8.886, 6.26], [8.177, 5.797, 12.251], [4.436, 5.568, 5.862], [0.708, 10.421, 5.8], [10.192, 1.407, 11.877], [4.964, 9.688, 5.861], [10.241, 6.297, 6.656], [1.336, 2.779, 5.758], [6.623, 9.776, 11.613], [4.316, 5.104, 11.438], [7.944, 0.145, 11.36], [3.596, 2.28, 11.861], [9.462, 0.329, 10.903], [3.24, 6.2, 11.993], [9.481, 4.995, 10.099], [2.011, 4.146, 6.39], [10.183, 9.365, 11.036], [1.316, 8.785, 7.887], [4.153, 4.334, 8.342], [0.591, 2.908, 9.939], [5.995, 3.208, 6.333], [0.04, 7.7, 5.878], [4.352, 5.691, 7.483], [-0.029, 6.74, 11.702], [4.629, 5.613, 15.041], [7.597, 3.036, 6.227], [9.241, 5.176, 5.988], [3.052, 10.204, 9.453], [0.525, 2.764, 11.548], [7.087, 6.663, 11.389], [9.753, 3.099, 7.699], [6.983, 8.209, 11.802], [5.626, 4.54, 5.468], [3.855, 8.33, 7.782], [4.02, 8.399, 6.152], [4.667, 7.1, 5.416], [5.421, 1.825, 5.729], [1.115, 1.322, 7.908], [5.604, 10.102, 10.381], [2.792, 3.655, 7.743], [5.012, 0.698, 8.079], [2.661, 8.774, 8.804], [3.067, 4.83, 5.348], [4.337, 3.688, 12.239], [8.626, 5.834, 9.044], [6.704, 8.347, 15.682], [2.866, 3.651, 20.334], [0.957, 2.934, 25.828], [3.949, 9.8, 14.769], [2.664, 10.311, 21.738], [2.744, 6.455, 20.253], [6.206, 9.331, 25.401], [0.955, 6.745, 24.306], [-0.794, 9.332, 25.404], [-0.793, 4.081, 25.403], [6.207, 7.858, 24.013], [-0.792, 8.951, 20.145], [-0.794, 10.583, 23.819], [0.942, 9.186, 21.931], [-0.793, 2.61, 24.013], [4.457, 8.186, 25.827], [-0.793, 5.333, 23.82], [4.389, 7.806, 20.646], [7.954, 10.625, 25.774], [4.496, 6.463, 22.203], [0.969, 6.464, 22.138], [7.865, 6.444, 22.14], [7.955, 2.934, 25.827], [4.742, 4.011, 21.954], [2.707, 9.331, 25.404], [6.205, 2.609, 24.013], [4.02, 10.737, 16.462], [4.456, 6.745, 24.305], [6.138, 8.786, 20.309], [0.97, 3.979, 21.891], [4.426, 9.206, 22.082], [-0.842, 3.657, 20.258], [0.956, 8.185, 25.829], [6.03, 3.795, 19.843], [4.455, 1.496, 24.302], [7.956, 8.184, 25.828], [4.456, 1.249, 22.15], [2.768, 8.926, 20.2], [2.704, 5.331, 23.822], [-0.778, 10.355, 21.674], [6.206, 10.582, 23.817], [0.96, 7.766, 20.429], [2.704, 10.581, 23.82], [2.671, 1.16, 20.298], [0.954, 10.626, 25.777], [0.955, 1.496, 24.304], [-0.794, 7.859, 24.014], [7.956, 1.496, 24.302], [4.456, 2.935, 25.828], [4.455, 5.377, 25.779], [9.4, 6.417, 15.447], [7.676, 3.992, 21.766], [6.206, 4.081, 25.404], [2.706, 2.609, 24.014], [4.02, 1.96, 18.263], [2.706, 7.858, 24.017], [6.204, 5.332, 23.82], [0.953, 5.376, 25.78], [4.4, 2.304, 20.392], [7.956, 6.745, 24.304], [6.218, 10.312, 21.716], [-0.771, 1.183, 20.124], [7.995, 1.258, 22.111], [0.985, 2.508, 20.431], [2.695, 5.114, 21.704], [7.956, 5.374, 25.776], [0.914, 1.248, 22.14], [8.067, 2.346, 20.281], [4.456, 10.627, 25.776], [-0.766, 5.104, 21.68], [8.06, 7.804, 20.44], [2.706, 4.08, 25.404], [6.959, 9.082, 17.186], [5.72, 1.243, 15.859], [7.244, 1.963, 16.515], [3.246, 7.397, 17.1], [1.254, 8.173, 15.842], [2.763, 2.602, 17.555], [5.268, 9.582, 17.628], [-0.526, 7.978, 15.278], [1.47, 2.575, 18.335], [6.199, 5.065, 21.697], [6.122, 6.23, 20.346], [8.413, 2.078, 15.326], [1.048, 7.817, 18.3], [7.936, 5.397, 18.286], [6.494, 4.561, 18.115], [9.09, 8.985, 16.334], [6.432, 3.729, 16.464], [5.22, 5.728, 17.78], [1.987, 8.299, 17.235], [3.2, 4.06, 17.273], [-0.776, 6.479, 20.272], [7.608, 7.946, 18.379], [2.707, 1.814, 16.242], [7.708, 2.652, 18.262], [7.682, 10.792, 17.342], [3.491, 5.657, 16.26], [2.453, 9.726, 17.362], [9.775, 8.566, 13.532], [6.21, 1.198, 20.228], [2.031, 5.633, 15.432], [7.982, 9.217, 21.933]]}, "run_times": ["melt and quench of 2 cells with the learned potential PET-MAD, 64 runs (175 atoms): 2,249 to 5,786 s each on 4 vCPUs (AMD EPYC, Intel Xeon).", "r²SCAN relaxation, 127 runs (175 atoms): 171 to 1,363 s each on 16 vCPUs (AMD EPYC, Intel Xeon).", "HSE06 single point, 3 runs (175 atoms): 626 to 751 s each on 16 vCPUs (AMD EPYC).", "r²SCAN relaxation (175 atoms): 1,046 s on 16 vCPUs (Intel Xeon)."]}